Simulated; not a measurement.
{"conductor": "CuAl2 (θ phase)", "boundary": "(112)[1-10] symmetric tilt boundary", "disorientation_deg": 59, "guest": "Co in place of Cu", "series": ["The resistance that guests add to the (112)[1-10] symmetric tilt boundary of CuAl2 (θ phase)", "The resistance that Co adds to conductors' grain boundaries"], "method": "Landauer transmission at zero bias between two semi-infinite perfect crystals, from plane-wave PAW DFT in our DFT code, in r²SCAN, PBEsol and LAK (the meta-GGA of Lebeda, Aschebrock and Kümmel), all on one structure. The junction's potential comes from a slab of 275 atoms, with about 15 Å or more of each crystal, k-points that span 38 Å or more, a Gaussian smearing of 0.1 eV and no search for lower electronic states. Each crystal's potential comes from a bulk run of its own. The plane waves fade out smoothly around 510 eV in r²SCAN, 390 eV in PBEsol and 570 eV in LAK. The conductance per area, G, is averaged over the electrons' energies at 300 K, with the atoms at rest, and is summed over 527 inequivalent k-points in r²SCAN, which the program refined. With G₁ and G₂ the perfect crystals' ballistic conductances, the specific resistance is 1/G − (1/G₁ + 1/G₂)/2, a formula that takes the arriving electrons' directions to be randomised. 1 fΩ m² is 10⁻¹⁵ Ω m². Those sizes and methods are of the cell with 1.21 guests per nm². The clean boundary has the same cutoffs, in its own repeat.", "structure_found_by": "The clean boundary is flat, ordered and at 0 K. 14,672 trials on interatomic potentials, ranked by the learned potential PET-MAD, proposed its forms, at the crystal's own composition. r²SCAN relaxed the best in a periodic bicrystal, whose boundaries are about 12 Å apart, and this is the lowest that ended soundly, or the simplest that ties with it. It was then set between two perfect crystals at r²SCAN's lattice, which were held at the offset of that bicrystal's grains, and r²SCAN relaxed the 18 Å between them again, in a slab with about 7 Å or more of each. At 1.21 guests per nm², a learned potential proposed the guest's sites, r²SCAN relaxed 7 of them, and the lowest sound one was taken. Every cell was relaxed as a bicrystal with guests at one of its two boundaries, whose grains could part and slide, and then between perfect crystals as the clean one was. The guests are an ordered array, and not a random one. The dilute guest had no moment over 0.1 μB, so no cell has spin.", "tests": "On 15 ordered grain boundaries in 11 conductors, 25 Å of each crystal in the slab changed the resistance by at most 0.5%. Relaxing a region about 10 Å thicker around each of those boundaries changed its resistance by at most 2%. As a second code, SIESTA with TBtrans repeated 200 of our smaller ordered boundaries in PBEsol, on the same structures and by the same formula. Of those, 95 had a guest, and 183 were drawn at random. It gave no result on 2 more. Our DFT code's whole resistance differed from SIESTA's by a median 1.3%, and by at most 20%. In seven null tests, in which the guest was the host's own atom in a shaken supercell, the resistance came within 1.5% of the clean boundary's, and our margin for a real change is twice that. Without the refined run, what the guests add in the main method moved by a median 0.2% of the clean boundary's resistance, and by at most 3%, in 51 cells of 19 cases. A null test at copper's coherent twin was then 3.6% off, so without that run the margin is 7% at a boundary that reflects under a tenth.", "lab_check": "We found no usable measurement of what a known amount of an impurity adds to a boundary's resistance. On elemental metals' clean boundaries this method missed its lab check, as in earlier studies, since real polycrystals resisted up to several times as much.", "doubts": ["Some of these results are doubtful; see the notes after them."], "the_dilute_site": {"about": "A negative energy favours the boundary over the guest's lowest such site in the bulk. In 20 tests, twice the area moved such an energy by about 0.04 eV on average (3 to 6% of the mean size), and by 0.2 eV at most. The lab check above isn't of these energies.", "sort": "in place of Cu", "distance_from_the_boundary's_plane_A": 1.57, "segregation_energy_eV": {"r²SCAN": -0.54, "PBEsol": -0.52, "RPBE": -0.5}}, "by_coverage": [{"guests_per_nm2": 1.21, "guests'_spacing_along_their_rows_and_between_those_A": [9.8, 8.5], "doubts": ["Some of these results are doubtful; see the notes after them."], "results": {"r²SCAN": {"specific_resistance_fOhm_m2": 0.655, "conductance_per_fOhm_m2": 0.6021, "perfect_crystal's_ballistic_conductance_per_fOhm_m2": 0.994, "percent_of_channels_reflected": 39.5, "program's_estimate_of_the_k_sum's_error_in_the_conductance_percent": 0.8}, "PBEsol": {"specific_resistance_fOhm_m2": 0.577, "conductance_per_fOhm_m2": 0.645, "perfect_crystal's_ballistic_conductance_per_fOhm_m2": 1.03, "percent_of_channels_reflected": 37.2, "program's_estimate_of_the_k_sum's_error_in_the_conductance_percent": 0.8}, "LAK": {"specific_resistance_fOhm_m2": 0.685, "conductance_per_fOhm_m2": 0.5842, "perfect_crystal's_ballistic_conductance_per_fOhm_m2": 0.974, "percent_of_channels_reflected": 40.0, "program's_estimate_of_the_k_sum's_error_in_the_conductance_percent": 0.9}}, "clean_boundary's_specific_resistance_fOhm_m2": {"r²SCAN": 0.588, "PBEsol": 0.516, "LAK": 0.612}, "added_resistance_fOhm_m2": {"r²SCAN": 0.067, "PBEsol": 0.061, "LAK": 0.073}, "added_as_percent_of_the_clean": {"r²SCAN": 11, "PBEsol": 12, "LAK": 12}, "agreement": "All 3 methods with a value have it raise the resistance, by 11% to 12%.", "in_r²SCAN": {"guest's_neighbours_within_1.25_times_its_shortest_bonds_A": {"Al": [2.38, 2.4, 2.42, 2.45, 2.46, 2.53, 2.57, 2.59, 2.65], "Cu": [2.54]}, "widening_over_the_clean_boundary_A": -0.03, "grains'_slide_from_the_start_A": 0.02, "largest_change_in_a_distance_under_3.5_A_from_the_start_A": 0.02, "guest's_Bader_charge_e": "left out, as the program doubted its basins"}, "notes_on_the_results": {"doubts": ["In r²SCAN and PBEsol and LAK this cell or the clean one lacks the second, refined self-consistent run, so their difference is less sure."]}}], "the_boundary": {"about": "In r²SCAN, for the clean boundary in the periodic bicrystal. A bond joins unlike atoms within 3.2 Å. An atom is disturbed if its neighbours lie, as a root mean square, over a tenth of the shortest bond from their places in either grain. So small an energy is sensitive to the k-points. ", "lattice_constants_A": [6.001, 6.001, 4.8], "energy_J_m2": 0.232, "excess_volume_A3_per_A2": 0.06, "repeat's_area_A2": 82.8, "the_boundary's_plane_is": "no mirror or glide plane", "disturbed_atoms_per_nm2": 41.1, "net_bonds_missing_per_nm2": -7.3, "shortest_distances_A": {"bicrystal": {"Al–Al": 2.61, "Al–Cu": 2.39, "Cu–Cu": 2.39}, "bulk": {"Al–Al": 2.7, "Al–Cu": 2.56, "Cu–Cu": 2.4}}}, "structure_at_1.21_guests_per_nm2": {"guest's_place_among_the_atoms_between_counted_from_0": 58, "repeat_in_the_plane_A": [[8.4873, 4.8752, 0.0], [0.0, 9.7504, 0.0]], "lower_crystal": {"fills_the_heights_below_A": 3.462, "vectors_A": [[0.0, 4.8752, 0.0], [-8.4873, 0.0, 0.0], [4.2436, -1.1814, 2.089]], "atoms_A": [["Cu", 3.229, 4.837, 5.884], ["Cu", 3.229, 3.656, 7.973], ["Al", 1.108, 8.451, 6.549], ["Al", 5.351, 4.917, 7.307], ["Al", 4.0, 7.275, 5.884], ["Al", 2.459, 6.093, 7.973]]}, "atoms_between_A": [["Cu", 3.229, 10.896, 3.789], ["Al", 2.464, 3.583, 3.789], ["Cu", 3.23, 6.017, 3.796], ["Al", 2.462, 8.456, 3.788], ["Cu", 7.473, 10.9, 3.779], ["Al", 8.245, 13.339, 3.775], ["Cu", 7.477, 6.027, 3.776], ["Al", 8.245, 8.466, 3.774], ["Al", 5.351, 4.765, 4.451], ["Al", 5.348, 9.642, 4.449], ["Al", 1.111, 6.112, 5.209], ["Al", 1.111, 1.239, 5.213], ["Cu", 7.468, 9.737, 5.858], ["Al", 6.702, 12.176, 5.862], ["Cu", 7.471, 4.858, 5.853], ["Al", 6.705, 7.295, 5.857], ["Cu", 3.229, 4.839, 5.896], ["Al", 3.992, 7.277, 5.888], ["Cu", 3.232, 9.718, 5.882], ["Al", 3.991, 2.403, 5.889], ["Al", 1.106, 8.459, 6.5], ["Al", 1.105, 3.593, 6.515], ["Al", 5.35, 4.94, 7.285], ["Al", 5.346, 9.814, 7.298], ["Al", 8.267, 6.159, 7.913], ["Al", 8.289, 11.046, 7.911], ["Cu", 7.481, 8.549, 7.933], ["Cu", 7.478, 13.424, 7.943], ["Al", 2.442, 10.981, 7.96], ["Cu", 3.221, 8.513, 7.978], ["Al", 2.46, 6.093, 7.996], ["Cu", 3.224, 3.656, 7.998], ["Al", 5.343, 7.271, 8.606], ["Al", 5.347, 12.161, 8.613], ["Al", 1.108, 8.725, 9.303], ["Al", 1.081, 3.702, 9.346], ["Al", 6.791, 9.916, 9.85], ["Al", 6.727, 4.996, 9.855], ["Al", 3.954, 9.732, 9.997], ["Cu", 3.187, 2.381, 10.105], ["Cu", 3.204, 7.295, 10.124], ["Cu", 7.401, 7.399, 10.136], ["Al", 3.837, 4.801, 10.147], ["Cu", 7.412, 12.314, 10.199], ["Al", 1.038, 6.172, 10.79], ["Al", 1.129, 1.49, 11.21], ["Al", 5.229, 11.65, 11.368], ["Al", 5.35, 6.662, 11.39], ["Al", 0.234, 8.79, 11.823], ["Al", -0.025, 3.879, 11.9], ["Cu", 5.924, 9.139, 11.95], ["Cu", 6.309, 4.162, 12.107], ["Al", 3.186, 8.467, 12.293], ["Cu", 3.078, 6.031, 12.325], ["Al", 3.001, 3.242, 12.393], ["Al", 7.427, 11.165, 12.924], ["Al", 7.459, 6.222, 13.181], ["Cu", 1.124, 7.396, 13.601], ["Co", 0.981, 2.584, 13.624], ["Cu", 5.212, 7.462, 13.687], ["Cu", 5.234, 12.333, 13.704], ["Al", 1.787, 10.067, 13.837], ["Al", 4.643, 5.011, 13.864], ["Al", 1.589, 4.949, 13.881], ["Al", 4.547, 9.994, 13.907], ["Al", 7.384, 8.707, 14.448], ["Al", 7.379, 13.518, 14.472], ["Al", 3.051, 2.521, 15.084], ["Al", 3.139, 7.345, 15.126], ["Al", 0.231, 1.362, 15.776], ["Cu", 1.026, 8.621, 15.793], ["Al", 0.234, 6.237, 15.856], ["Cu", 5.261, 8.628, 15.856], ["Cu", 0.978, 3.744, 15.89], ["Al", 6.025, 6.218, 15.879], ["Al", 6.055, 11.104, 15.88], ["Cu", 5.215, 3.733, 15.884], ["Al", 3.126, 9.927, 16.497], ["Al", 3.118, 5.05, 16.531], ["Al", 7.378, 13.422, 17.276], ["Al", 7.351, 8.554, 17.315], ["Cu", 0.991, 9.818, 17.899], ["Al", 1.765, 7.379, 17.92], ["Cu", 0.992, 4.939, 17.947], ["Al", 1.756, 2.493, 17.944], ["Al", 4.468, 7.371, 17.929], ["Al", 4.458, 12.243, 17.939], ["Cu", 5.243, 4.931, 17.949], ["Cu", 5.233, 9.817, 17.94], ["Al", 7.358, 11.081, 18.608], ["Al", 7.363, 6.184, 18.6], ["Al", 3.114, 4.855, 19.362], ["Al", 3.108, 9.731, 19.343], ["Cu", 5.235, 6.108, 20.024], ["Al", 6.014, 3.667, 20.036], ["Cu", 5.235, 10.98, 20.026], ["Al", 6.011, 8.543, 20.026], ["Cu", 0.994, 6.114, 20.022], ["Al", 0.224, 3.669, 20.035], ["Cu", 0.989, 1.225, 20.015], ["Al", 0.225, 8.545, 20.017], ["Al", 3.111, 2.475, 20.705], ["Al", 3.113, 7.362, 20.707]], "upper_crystal": {"fills_the_heights_above_A": 21.064, "vectors_A": [[0.0, -4.8752, 0.0], [8.4873, 0.0, 0.0], [-4.2436, 1.1814, 2.089]], "atoms_A": [["Cu", 5.236, 4.919, 17.93], ["Cu", 5.236, 6.1, 20.019], ["Al", 7.358, 1.305, 18.596], ["Al", 3.114, 4.839, 19.354], ["Al", 4.466, 2.481, 17.93], ["Al", 6.007, 3.662, 20.019]]}}, "notes_on_the_results": {"doubts": ["Its disturbed atoms lie in separate layers, or spread over more than 9 Å, so it may include a fault beside the named boundary, and its values are those of the whole.", "Few or none of the search's random starts led straight to this form, so a lower one may well exist."]}, "run_times": ["r²SCAN relaxation between two leads, in our DFT code (179 atoms): 13 s on one H200.", "r²SCAN relaxation of a bicrystal and its third vector, in our DFT code, 2 runs (138 atoms): 59 to 89 s each on 32 vCPUs (AMD EPYC, AMD EPYC 9755).", "r²SCAN relaxation between two leads, in our DFT code (179 atoms): 187 s on 32 vCPUs (AMD EPYC 9755).", "r²SCAN transmission in our DFT code, 2 runs (275 atoms): 319 to 390 s each on one H100.", "PBEsol transmission in our DFT code, 2 runs (275 atoms): 263 to 302 s each on one H100.", "LAK transmission in our DFT code, 2 runs (275 atoms): 371 to 427 s each on one H100."]}